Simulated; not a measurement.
{"formula": "Ta4RuC2", "space_group": "Cmcm", "property": "relaxed structure and formation energy", "method": {"name": "r²SCAN", "program": "dft", "known_error": "On alloys and other crystals with few anions or none in our tests, it missed measured formation enthalpies by 0.05 eV per atom and volumes by 1.5% on average. Its competing phases and elements may have used any of our builds. Put on one zero, their energies agreed within 0.13 meV per atom in nine of ten, but about one magnetic run in fifty ended in another state."}, "notes": ["A learned potential took the relaxation's first steps, and DFT finished it. No distortion of lower symmetry was looked for, except any that an order of spins or orbitals brings, so the crystal may be unstable against one.", "The values with spin–orbit coupling rest on a further run, with no atom moved. All the others leave it out.", "The hull is built from a list of measured and predicted phases of these elements, in the same method. Most of those were relaxed by a learned potential and then loosely by DFT, which in a few left the potential's cell as it was.", "In our tests the cohesive energies of 22 transition metals missed by 0.4 eV per atom on average, and a compound carries its elements' errors in proportion.", "The states at the Fermi level are averaged over about 0.1 eV.", "A label such as Ta1 counts that element's sites, in the structure's order.", "The formation energy is relative to bcc Ta, hcp Ru and graphite.", "Our list of phases has no other structure of this formula, so none was compared."], "structure": {"cell": {"a": 3.142, "b": 10.841, "c": 11.327}, "sites": [["Ta", "4a", 0, 0, 0], ["Ta", "4c", 0, 0.4177, 0.25], ["Ta", "8f", 0, 0.267, 0.6078], ["Ru", "4c", 0, 0.1045, 0.25], ["C", "8f", 0, 0.3655, 0.0604]], "relaxed_in": "r²SCAN", "before_relaxation": {"source": "a calculated one from the Alexandria database", "space_group": "Cmcm", "cell": {"a": 3.156, "b": 10.906, "c": 11.391}, "sites": [["Ta", "4a", 0, 0, 0], ["Ta", "4c", 0, 0.4168, 0.25], ["Ta", "8f", 0, 0.2666, 0.6075], ["Ru", "4c", 0, 0.1041, 0.25], ["C", "8f", 0, 0.3657, 0.0606]]}}, "values": {"formation_energy_eV_per_atom": -0.566, "energy_above_hull_meV_per_atom": 70, "cohesive_energy_eV_per_atom": 8.19, "band_gap_eV": 0.0, "states_at_fermi_level_per_eV_per_atom": 0.44, "unenhanced_sommerfeld_coefficient_mJ_per_K2_per_mol_of_atoms": 1.03, "density_g_per_cm3": 14.61, "volume_Å3_per_atom": 13.78, "magnetic_order": "none", "formation_energy_with_spin_orbit_eV_per_atom": -0.57, "band_gap_with_spin_orbit_eV": 0.0, "states_at_fermi_level_with_spin_orbit_per_eV_per_atom": 0.42, "dimensions_of_bonding": 3, "is_polar": false, "nearest_neighbours_Å": {"Ta–C": 2.18, "Ta–Ru": 2.56}, "neighbours": {"Ta1": "4 C at 2.25 Å, 2 Ru at 3.05 Å and 12 Ta (4 at 3.14, 4 at 3.22 and 4 at 3.36 Å)", "Ta2": "2 C at 2.22 Å (151° apart), 3 Ru (2 at 2.56 and 1 at 3.39 Å) and 10 Ta (4 at 3.01, 2 at 3.14 and 4 at 3.36 Å)", "Ta3": "3 C (1 at 2.18 and 2 at 2.20 Å), 2 Ru at 2.65 Å and 10 Ta at 2.93 to 3.22 Å", "Ru": "9 Ta (6 at 2.56 to 2.65 and 3 at 3.05 to 3.39 Å) and 2 Ru at 3.14 Å", "C": "6 Ta at 2.18 to 2.25 Å [CTa₆ octahedron, angles 84 to 97°]"}, "lowest_mixture_of_other_formulas": [{"formula": "Ta2C", "space_group": "P-3m1", "share_of_atoms": 0.471, "formation_energy_eV_per_atom": -0.698, "structure_is_from": "the Materials Project"}, {"formula": "Ta4C3", "space_group": "R-3m", "share_of_atoms": 0.3, "formation_energy_eV_per_atom": -0.715, "structure_is_from": "our own calculations"}, {"formula": "Ta3Ru5", "space_group": "Pbam", "share_of_atoms": 0.229, "formation_energy_eV_per_atom": -0.401, "structure_is_by_analogy": true}], "energy_above_that_mixture_meV_per_atom": 70}, "notes_on_the_results": {"notes": ["Through its 4 C, Ta1 shares edges with 4 Ta, and corners with 12 Ta (Ta–C–Ta 93 to 176°). Through its 2 C, Ta2 shares corners with 10 Ta (Ta–C–Ta 86 to 165°). Through its 3 C, Ta3 shares edges with 3 Ta, and corners with 9 Ta (Ta–C–Ta 86 to 176°). That count leaves out Ru.", "No lower state came from starting with parallel or opposed spins."]}, "run_times": {"relaxation_and_ground_state": ["The learned potential PET-MAD, first guess at the structure, which DFT may not use (14 atoms): 15 s on 4 vCPUs (Intel Xeon).", "r²SCAN single point, 2 runs (14 atoms): 15 s (48 k-points, spin-polarised) and 16 s (192 k-points, light settings) on 4 vCPUs (AMD EPYC).", "r²SCAN single point, 9 runs: from 6 s (14 atoms, 192 k-points, spin-polarised, light settings) to 23 s (28 atoms, 96 k-points, spin-polarised, light settings) on 16 vCPUs, summing to 2.1 min.", "r²SCAN relaxation (14 atoms, 192 k-points, 5 steps): 9 s on 16 vCPUs (AMD EPYC).", "r²SCAN single point with band energies (14 atoms, 240 k-points, bands at 234 k-points): 19 s on 16 vCPUs (AMD EPYC).", "r²SCAN single point with density of states (14 atoms, 96 k-points, 768-point k-mesh for the density of states): 12 s on 16 vCPUs (AMD EPYC).", "r²SCAN+SOC single point with density of states (14 atoms, 96 k-points, 768-point k-mesh for the density of states): 37 s on 16 vCPUs (AMD EPYC).", "Together these used 57 vCPU-minutes."]}}